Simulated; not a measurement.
{"formula": "LaV3O9", "space_group": "P2_1/m", "property": "dielectric response", "method": {"name": "r²SCAN perturbation theory, at 0 K", "program": "dft", "known_error": "In our tests against measurements, in r²SCAN, electronic permittivities under 5, in transition metals' compounds, were typically 10% off (4 crystals), and static ones under 20 were 4% off (85, mostly measured at room temperature)."}, "notes": ["The indices and the reflectance, at normal incidence, hold well below the gap and above the vibrations, and the polarisability is by Clausius and Mossotti's relation. A single permittivity is a mean over directions, and the single index and the reflectance follow from the mean electronic permittivity. The principal indices are listed lowest first, and the birefringence is their spread.", "Tensors have x along a and y in the plane of a and b, and a Born tensor is that of the atom at its site's listed position, with a row for each direction of the field. An element's sites are numbered in the structure's order.", "The listed frequencies are harmonic, at Γ and transverse, with each degenerate set given once. Stability away from Γ wasn't calculated.", "The remaining notes are on the crystal's structure and ground state.", "In our tests on thirteen oxides of pentavalent V, the gap in r²SCAN was from 13% narrower than the measured one to 30% wider, and more often wider."], "values": {"static_permittivity": 13.9, "electronic_permittivity": 4.3, "ionic_permittivity": 9.65, "refractive_index": 2.07, "principal_refractive_indices": [1.99, 2.071, 2.154], "birefringence": 0.164, "reflectance_below_the_gap": 0.122, "electronic_polarisability_Å3_per_formula_unit": 21.6, "static_permittivity_tensor": [[11.6, 0, -0.7], [0, 20.2, 0], [-0.7, 0, 10.0]], "electronic_permittivity_tensor": [[4.16, 0, -0.16], [0, 4.64, 0], [-0.16, 0, 4.09]], "born_charges_e": [{"site": "La", "mean": 4.85, "tensor": [[5.07, 0, -0.91], [0, 4.27, 0], [-0.08, 0, 5.2]]}, {"site": "V1", "mean": 4.02, "tensor": [[4.08, 0, -0.5], [0, 4.51, 0], [-0.6, 0, 3.48]]}, {"site": "V2", "mean": 4.34, "tensor": [[3.83, -0.07, 0.3], [-0.67, 5.55, -0.42], [-0.13, -0.33, 3.65]]}, {"site": "O1", "mean": -1.55, "tensor": [[-3.01, 0, 0.37], [0, -0.68, 0], [0.3, 0, -0.95]]}, {"site": "O2", "mean": -1.67, "tensor": [[-1.47, 0, 0.05], [0, -0.79, 0], [-0.32, 0, -2.74]]}, {"site": "O3", "mean": -2.42, "tensor": [[-1.42, 0, -0.49], [0, -4.3, 0], [-0.29, 0, -1.54]]}, {"site": "O4", "mean": -1.87, "tensor": [[-1.6, 0.65, -1.09], [0.76, -2.29, 1.06], [-0.95, 0.71, -1.72]]}, {"site": "O5", "mean": -1.7, "tensor": [[-2.61, 0.66, 1.01], [0.6, -1.21, -0.64], [1.0, -0.65, -1.26]]}, {"site": "O6", "mean": -2.4, "tensor": [[-1.25, 1.3, 0.52], [1.55, -3.56, -0.15], [0.57, -0.29, -2.4]]}], "infrared_active_frequencies_cm-1": [78, 111, 124, 135, 137, 158, 161, 167, 192, 216, 224, 242, 249, 276, 280, 285, 324, 325, 349, 350, 379, 381, 413, 455, 491, 515, 616, 617, 711, 719, 881, 885, 924, 931, 934, 965], "permittivity_that_each_adds": [1.41, 0.38, 1.53, 0.04, 0.15, 0.05, 0.0, 1.12, 0.31, 0.0, 0.01, 0.22, 0.15, 1.59, 0.02, 0.17, 0.01, 0.03, 0.0, 0.36, 0.01, 0.09, 0.1, 0.05, 0.2, 0.11, 0.59, 0.16, 0.23, 0.02, 0.09, 0.09, 0.15, 0.0, 0.17, 0.03], "other_optical_frequencies_cm-1": [67, 70, 85, 99, 103, 124, 139, 164, 170, 182, 197, 204, 225, 233, 242, 248, 262, 277, 287, 317, 319, 335, 374, 381, 424, 438, 458, 492, 500, 540, 673, 798, 806, 883, 883, 895, 935, 966, 994], "highest_polar_longitudinal_frequency_cm-1": 1033}, "structure": {"cell": {"a": 4.973, "b": 9.49, "c": 7.44, "beta": 100.25}, "sites": [["La", "2e", 0.0787, 0.25, 0.0011], ["V", "2e", 0.7359, 0.25, 0.3488], ["V", "4f", 0.4439, 0.5725, 0.3011], ["O", "2e", 0.0656, 0.25, 0.3534], ["O", "2e", 0.6143, 0.25, 0.125], ["O", "2e", 0.7168, 0.25, 0.723], ["O", "4f", 0.2225, 0.009, 0.1443], ["O", "4f", 0.2821, 0.1097, 0.7816], ["O", "4f", 0.3881, 0.5925, 0.5598]], "relaxed_in": "r²SCAN", "starting_structure": "a calculated one from the Materials Project"}, "ground_state": {"method": "r²SCAN", "program": "dft", "energy_above_hull_meV_per_atom": 14, "magnetic_order": "none"}, "notes_on_the_results": {"notes": ["Of the 9.65 that the ions add to the mean permittivity, 1.59 comes from the vibration at 276 cm⁻¹ (kinetic energy 63% O and 37% V), 1.53 from that at 124 cm⁻¹ (58% La, 29% O and 14% V) and 1.41 from that at 78 cm⁻¹ (38% La, 37% O and 26% V). The polar vibrations' mean frequency, weighted by what each adds and taken over inverse squares, is 144 cm⁻¹.", "The lowest optical vibration's kinetic energy is 42% La, 38% O and 20% V, and the highest one's 81% O and 19% V.", "The structure's symmetry forbids piezoelectricity."]}, "run_times": {"this_property": ["r²SCAN DFPT Γ-point phonons, permittivity and Born charges with their ground state (26 atoms, 48 k-points): 3.7 min on one H100 GPU."]}}